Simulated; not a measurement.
{"formula": "KAg2AsO4", "space_group": "I-42m", "property": "electric field gradients and quadrupole couplings", "method": {"name": "r²SCAN", "program": "dft", "known_error": "In our tests on 74 crystals, 83 quadrupole couplings of various elements lay typically 10% from the measured ones, and within 25% four times in five, though small ones can be far off."}, "notes": ["The gradients are for atoms at rest. Vzz is the tensor's principal value of largest size. A coupling is the size of eQVzz/h, for the isotope's tabulated quadrupole moment Q (Stone, IAEA, INDC(NDS)-0833, 2021).", "The remaining notes are on the crystal's structure and ground state.", "r²SCAN puts Cu's and Ag's filled d levels too high, so such a compound's gap is typically 0.8 to 1.5 eV too narrow, and can close."], "values": {"sites": {"K": {"Vzz_1e21_V_per_m2": -1.41, "asymmetry": 0.0, "isotope": "39K", "quadrupole_coupling_size_MHz": 2.06, "highest_NQR_line_MHz": 1.03}, "Ag": {"Vzz_1e21_V_per_m2": 12.0, "asymmetry": 0.0}, "As": {"Vzz_1e21_V_per_m2": 0.22, "asymmetry": 0.0, "Vzz_axis": "along c", "isotope": "75As", "quadrupole_coupling_size_MHz": 1.64, "highest_NQR_line_MHz": 0.82}, "O": {"Vzz_1e21_V_per_m2": 11.8, "asymmetry": 0.52, "isotope": "17O", "quadrupole_coupling_size_MHz": 7.3, "highest_NQR_line_MHz": 2.09}}}, "structure": {"cell": {"a": 5.936, "c": 6.942}, "sites": [["K", "2a", 0, 0, 0], ["Ag", "4d", 0, 0.5, 0.25], ["As", "2b", 0, 0, 0.5], ["O", "8i", 0.1668, 0.1668, 0.6394]], "relaxed_in": "r²SCAN", "starting_structure": "a measured one from the Crystallography Open Database"}, "ground_state": {"method": "r²SCAN", "program": "dft", "energy_above_hull_meV_per_atom": 0, "magnetic_order": "none"}, "notes_on_the_results": {"notes": ["By Löwdin's projections, As's p orbital along the axis of Vzz holds 0.69 electrons, and the two across it 0.68 each on average. These counts move charge from anions to cations, so they compare only between sites with like neighbours, and to about 0.03 electron. In our tests an imbalance of under 0.2 electron followed the gradient poorly."]}, "run_times": {"this_property": ["r²SCAN single point with electric field gradients (8 atoms, 7×7×7 k-mesh): 9 s on 4 vCPUs (AMD EPYC).", "r²SCAN single point (8 atoms, 7×7×7 k-mesh): 12 s on 4 vCPUs (AMD EPYC).", "Together these used 84 vCPU-seconds."]}}